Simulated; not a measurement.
{"material": "amorphous SiO₂/largely crystalline HfO₂ with an oxide layer of 75% Ce and 25% Eu", "family": "dipole layers between amorphous silica and largely crystalline hafnia", "design": {"dopant": "Eu", "codopant": "Ce", "share": 75}, "added_cations_1e14_per_cm2": {"Ce": 5.44, "Eu": 1.81}, "method": "Learned potentials made this structure. NEP89 quenched the two films, and PET-MAD relaxed them, and then, with every mass set to 25 u, melted the middle of the stack at 5000 K, held it at 3200 K for 4.5 ps, cooled it to 1400 K in 9 ps and then to 100 K, and relaxed it. r²SCAN in VASP at 420 eV (PAW, Γ point, dipole correction) then relaxed it for up to 12 steps, towards 0.12 eV/Å. Atoms tagged 0 stayed where the potentials put them, and those tagged 2 moved as one body. A threshold shift is the vacuum step of a blank, which is the same stack with a layer of HfO₂, less this stack's. The learned potential is poor for open 4f shells, so it melted Y in place of Eu, and only the DFT relaxation tells the two apart. There Eu is trivalent, with its 4f electrons held in the core, so their levels are left out of the gap. Our DFT code has no PAW file of Eu, Gd or Yb with 4f in the core, so VASP calculated these cells. The undoped ones are our DFT code's.", "check_against_measurements": "This method missed its check: for six elements, differences between mean shifts were 0.32 V off, where 0.25 was allowed and predicting no change gives 0.44. That supports a large change's direction, and not its size. The other quantities are unchecked. No measured shift was compared for Ce. No measured shift was compared for Eu.", "limits": "There is no silicon channel, gate metal or fixed charge, and the layer was put at the interface by hand. The potentials have no explicit long-range electrostatics. PET-MAD's energies favour large dipoles more than r²SCAN's do, so it probably exaggerates differences between layers. The slab's free faces can set its gap. The melt's height is fixed by an assumed volume for each oxide, which the added thickness mostly repeats.", "note": "This is one small glass. Its step scatters from glass to glass by 0.6 to 1.2 V, depending on the layer, so only the mean of many is a prediction. A state's shares are of its weight inside VASP's PAW spheres, and another division would give other shares.", "zero_of_the_shifts": "The blank only adds HfO₂ to HfO₂, which should shift nothing, yet its vacuum step lies 0.26 ± 0.05 V from that of the stack with no layer, for an unknown cause. So the zero of these shifts is unsure by about that much, and those from the blank were mostly more negative than the measured ones.", "threshold_shift_of_all_cells_V": {"mean": -0.483, "standard_error": 0.062, "cells": 123, "mean_from_the_stack_with_no_layer": -0.203}, "r2SCAN": {"vacuum_step_hafnia_less_silica_eV": -1.49, "slab_gap_eV": 1.207, "highest_filled_state_shares": {"O": 0.95, "Si": 0.0, "Hf": 0.0, "Ce": 0.03, "Eu": 0.02}, "lowest_empty_state_shares": {"O": 0.01, "Si": 0.0, "Hf": 0.0, "Ce": 0.99, "Eu": 0.0}, "threshold_shift_V": 0.068, "largest_force_left_eV_per_angstrom": 0.121, "dopants": {"Ce": {"effective_coordination_number": 5.46, "oxygen_bond_angstrom": 2.26, "share_of_its_oxygens_on_Si": 0.29, "share_of_its_oxygens_on_Hf": 0.64}, "Eu": {"effective_coordination_number": 4.62, "oxygen_bond_angstrom": 2.278, "share_of_its_oxygens_on_Si": 0.38, "share_of_its_oxygens_on_Hf": 0.38}}, "Si_O_Si_bridges": 42, "oxygens_on_one_Si": 12, "O_O_bonds": 0}, "structure_from_the_learned_potentials": {"cell_angstrom": [10.5, 10.5, 30.0], "elements": "O O Si O O O O O O Si Si O Si Si Si O O O Si O O O Si O O O Si Si O O Si O O O Si O Si O O Si O O O O O Si O Si O Si Si O O Si Si Si O O O O O Si O O O O Si Si O O O O Hf Hf O Hf O O Hf O Hf O O Hf Hf O Hf O Hf O O O O O O Hf O O O O O Hf O Hf O O Hf Hf O O Hf O O O O O O O O O Hf O O O O Hf O O Hf Hf Hf O O Hf O Hf Hf O O O O O Hf O Ce Ce O O Ce O O O O O Eu O Eu O O Ce O O O Ce Ce O O", "tags": "10000100011111010100010000011110100100011101110110011100100100010010101011121212111122212122221111112211112121212221212212112212111122222222112211111111111111111111111", "positions_angstrom": [[5.159, 4.617, 10.411], [2.27, 1.735, 8.678], [4.449, 5.534, 6.481], [8.019, 7.15, 5.488], [8.524, 3.012, 6.712], [10.452, 5.066, 10.736], [5.318, 6.712, 5.74], [0.569, 9.319, 8.928], [6.514, 10.289, 7.978], [2.839, 0.743, 9.839], [2.168, 6.666, 12.653], [5.908, 8.64, 10.082], [0.802, 1.256, 12.057], [1.561, 4.966, 14.928], [6.81, 8.898, 8.796], [8.556, 3.442, 11.368], [5.598, 1.404, 6.115], [8.341, 9.041, 9.401], [6.651, 0.181, 6.38], [6.735, 7.722, 7.686], [9.37, 0.597, 8.132], [8.112, 6.665, 14.228], [8.494, 4.187, 7.825], [1.124, 5.967, 8.604], [9.398, 8.479, 7.179], [2.342, 7.92, 7.457], [1.857, 1.486, 7.09], [9.869, 3.584, 10.488], [4.155, 1.26, 10.616], [7.849, 2.152, 13.7], [7.458, 3.133, 12.51], [7.057, 4.287, 8.526], [6.31, 2.413, 11.582], [2.818, 5.676, 6.387], [5.484, 4.293, 8.87], [10.06, 0.409, 12.542], [4.62, 2.615, 6.613], [8.17, 0.663, 5.943], [8.886, 5.684, 7.409], [6.141, 8.565, 11.708], [3.913, 3.364, 12.245], [6.592, 7.026, 12.044], [1.88, 10.378, 6.858], [0.249, 4.284, 15.561], [0.445, 2.511, 11.065], [1.303, 5.708, 10.176], [4.791, 5.529, 8.076], [3.83, 4.707, 11.34], [4.636, 8.844, 12.301], [1.972, 9.331, 8.092], [1.638, 6.504, 7.137], [4.707, 1.137, 13.234], [9.862, 3.184, 20.447], [6.818, 6.152, 13.38], [9.27, 1.555, 6.808], [6.573, 7.714, 6.066], [1.57, 6.984, 11.159], [0.367, 1.914, 6.531], [4.869, 4.063, 5.881], [6.918, 4.575, 13.049], [4.868, 2.918, 8.215], [9.285, 6.987, 6.527], [3.149, 9.836, 9.084], [5.52, 6.392, 14.357], [9.59, 3.572, 8.853], [6.321, 9.27, 5.594], [4.8, 2.037, 11.89], [9.541, 9.507, 8.435], [1.787, 0.348, 11.026], [3.066, 2.214, 6.293], [2.555, 4.684, 10.343], [0.346, 6.641, 6.135], [3.063, 1.526, 18.754], [6.538, 2.716, 17.458], [4.61, 5.634, 18.388], [3.029, 0.736, 22.975], [6.494, 10.48, 20.778], [8.279, 9.828, 22.496], [4.679, 9.657, 20.37], [6.528, 7.423, 24.509], [9.962, 1.72, 19.03], [1.009, 5.659, 18.738], [6.704, 3.027, 20.918], [6.62, 6.523, 18.835], [10.028, 5.984, 22.986], [3.025, 4.61, 24.46], [8.282, 3.319, 24.082], [6.672, 4.345, 18.773], [4.78, 8.571, 24.08], [2.915, 8.483, 20.592], [1.28, 7.1, 22.694], [4.777, 1.855, 22.689], [4.779, 7.102, 22.691], [3.027, 9.86, 24.443], [8.714, 5.51, 18.739], [8.339, 9.755, 20.307], [9.98, 8.986, 15.294], [0.76, 3.228, 18.355], [4.993, 2.361, 18.739], [7.176, 9.6, 12.321], [10.027, 7.422, 24.509], [3.029, 5.983, 22.986], [10.101, 8.555, 20.612], [1.208, 4.357, 20.315], [3.498, 10.119, 15.2], [8.448, 0.452, 18.736], [6.528, 5.986, 22.983], [10.094, 4.517, 17.403], [10.033, 2.17, 24.503], [3.694, 7.821, 16.912], [8.279, 8.574, 24.081], [1.156, 8.357, 18.554], [8.284, 4.578, 22.503], [1.283, 1.854, 22.684], [1.274, 9.826, 22.496], [5.708, 1.21, 16.366], [6.531, 9.866, 24.452], [10.049, 5.781, 20.872], [4.784, 9.827, 22.497], [10.034, 4.612, 24.46], [1.269, 9.691, 20.338], [3.029, 2.166, 24.509], [6.649, 5.809, 20.84], [1.168, 0.585, 18.816], [4.774, 4.576, 22.503], [4.778, 3.319, 24.084], [8.066, 8.031, 19.189], [6.529, 4.613, 24.454], [8.152, 4.321, 20.443], [8.295, 7.749, 15.829], [9.996, 7.111, 19.195], [2.901, 5.628, 20.768], [8.277, 7.103, 22.692], [10.031, 0.735, 22.976], [6.529, 2.172, 24.505], [1.279, 8.57, 24.08], [6.529, 0.737, 22.977], [3.031, 7.42, 24.512], [10.028, 9.864, 24.451], [8.28, 1.854, 22.689], [6.641, 7.0, 16.879], [3.046, 0.5, 20.79], [1.282, 3.318, 24.082], [1.279, 4.574, 22.501], [3.088, 7.051, 18.997], [4.526, 5.807, 16.04], [10.022, 0.543, 20.82], [8.721, 2.957, 17.638], [3.108, 9.959, 13.085], [2.782, 3.077, 20.078], [7.212, 9.37, 15.515], [2.988, 4.185, 15.033], [3.638, 5.986, 12.319], [5.291, 7.968, 19.457], [8.34, 0.057, 13.761], [4.19, 10.313, 18.516], [5.199, 9.554, 16.559], [2.83, 1.925, 16.837], [1.879, 1.394, 13.293], [1.265, 8.302, 16.062], [2.136, 7.972, 13.608], [1.306, 5.502, 13.416], [9.855, 6.905, 16.992], [4.927, 3.946, 20.295], [3.963, 2.13, 15.197], [1.945, 6.263, 15.874], [5.552, 3.828, 16.167]]}, "structure_after_r2SCAN": {"cell_angstrom": [10.5, 10.5, 30.0], "elements": "O O Si O O O O O O Si Si O Si Si Si O O O Si O O O Si O O O Si Si O O Si O O O Si O Si O O Si O O O O O Si O Si O Si Si O O Si Si Si O O O O O Si O O O O Si Si O O O O Hf Hf O Hf O O Hf O Hf O O Hf Hf O Hf O Hf O O O O O O Hf O O O O O Hf O Hf O O Hf Hf O O Hf O O O O O O O O O Hf O O O O Hf O O Hf Hf Hf O O Hf O Hf Hf O O O O O Hf O Ce Ce O O Ce O O O O O Eu O Eu O O Ce O O O Ce Ce O O", "tags": "10000100011111010100010000011110100100011101110110011100100100010010101011121212111122212122221111112211112121212221212212112212111122222222112211111111111111111111111", "positions_angstrom": [[5.133, 4.584, 10.417], [2.27, 1.735, 8.678], [4.449, 5.534, 6.481], [8.019, 7.15, 5.488], [8.524, 3.012, 6.712], [10.435, 5.083, 10.737], [5.318, 6.712, 5.74], [0.569, 9.319, 8.928], [6.514, 10.289, 7.978], [2.856, 0.75, 9.822], [2.11, 6.625, 12.624], [5.865, 8.637, 10.045], [0.798, 1.288, 12.071], [1.346, 4.96, 14.845], [6.81, 8.898, 8.796], [8.484, 3.53, 11.318], [5.598, 1.404, 6.115], [8.338, 9.038, 9.405], [6.651, 0.181, 6.38], [6.735, 7.722, 7.686], [9.37, 0.597, 8.132], [7.994, 6.66, 14.19], [8.494, 4.187, 7.825], [1.124, 5.967, 8.604], [9.398, 8.479, 7.179], [2.342, 7.92, 7.457], [1.857, 1.486, 7.09], [9.83, 3.613, 10.485], [4.191, 1.245, 10.567], [7.938, 2.239, 13.675], [7.438, 3.167, 12.483], [7.057, 4.287, 8.526], [6.321, 2.349, 11.605], [2.818, 5.676, 6.387], [5.484, 4.293, 8.87], [10.142, 0.323, 12.557], [4.62, 2.615, 6.613], [8.17, 0.663, 5.943], [8.886, 5.684, 7.409], [6.058, 8.53, 11.663], [3.922, 3.297, 12.254], [6.534, 6.996, 11.977], [1.88, 10.378, 6.858], [0.021, 4.291, 15.448], [0.364, 2.525, 11.108], [1.295, 5.692, 10.164], [4.791, 5.529, 8.076], [3.805, 4.646, 11.351], [4.526, 8.735, 12.216], [1.972, 9.331, 8.092], [1.638, 6.504, 7.137], [4.656, 1.031, 13.188], [9.611, 3.268, 20.294], [6.708, 6.143, 13.333], [9.27, 1.555, 6.808], [6.573, 7.714, 6.066], [1.585, 6.99, 11.12], [0.367, 1.914, 6.531], [4.869, 4.063, 5.881], [6.798, 4.568, 13.015], [4.868, 2.918, 8.215], [9.285, 6.987, 6.527], [3.149, 9.836, 9.084], [5.404, 6.421, 14.289], [9.59, 3.572, 8.853], [6.321, 9.27, 5.594], [4.809, 1.969, 11.875], [9.541, 9.507, 8.435], [1.805, 0.414, 11.029], [3.066, 2.214, 6.293], [2.519, 4.633, 10.364], [0.346, 6.641, 6.135], [2.807, 1.598, 18.604], [6.292, 2.789, 17.32], [4.38, 5.704, 18.22], [2.782, 0.82, 22.791], [6.254, 10.534, 20.595], [8.031, 9.912, 22.312], [4.434, 9.731, 20.208], [6.28, 7.506, 24.326], [9.722, 1.795, 18.877], [0.77, 5.723, 18.616], [6.464, 3.086, 20.73], [6.39, 6.593, 18.686], [9.781, 6.067, 22.802], [2.777, 4.693, 24.276], [8.035, 3.403, 23.899], [6.426, 4.421, 18.608], [4.533, 8.654, 23.896], [2.68, 8.57, 20.446], [1.033, 7.184, 22.51], [4.53, 1.938, 22.506], [4.532, 7.186, 22.508], [2.779, 9.944, 24.259], [8.459, 5.589, 18.61], [8.104, 9.831, 20.139], [9.87, 8.958, 15.221], [0.496, 3.305, 18.215], [4.714, 2.453, 18.563], [7.044, 9.593, 12.309], [9.78, 7.506, 24.325], [2.782, 6.067, 22.802], [9.866, 8.647, 20.436], [0.944, 4.415, 20.17], [3.305, 10.116, 15.101], [8.224, 0.516, 18.568], [6.281, 6.07, 22.799], [9.834, 4.597, 17.271], [9.785, 2.253, 24.319], [3.391, 7.869, 16.761], [8.032, 8.657, 23.897], [0.938, 8.412, 18.408], [8.036, 4.662, 22.319], [1.036, 1.937, 22.5], [1.027, 9.909, 22.312], [5.501, 1.262, 16.249], [6.284, 9.949, 24.268], [9.809, 5.867, 20.711], [4.537, 9.91, 22.313], [9.786, 4.696, 24.277], [1.028, 9.77, 20.177], [2.782, 2.25, 24.326], [6.413, 5.892, 20.668], [0.922, 0.661, 18.665], [4.527, 4.66, 22.32], [4.531, 3.403, 23.901], [7.839, 8.108, 19.02], [6.282, 4.696, 24.27], [7.899, 4.382, 20.282], [8.152, 7.76, 15.768], [9.76, 7.172, 19.063], [2.649, 5.695, 20.616], [8.03, 7.186, 22.508], [9.783, 0.818, 22.792], [6.281, 2.256, 24.322], [1.032, 8.653, 23.897], [6.281, 0.82, 22.794], [2.784, 7.504, 24.328], [9.781, 9.947, 24.267], [8.033, 1.937, 22.506], [6.428, 7.084, 16.741], [2.805, 0.586, 20.616], [1.034, 3.402, 23.898], [1.032, 4.658, 22.317], [2.833, 7.093, 18.894], [4.292, 5.809, 15.903], [9.777, 0.628, 20.649], [8.467, 3.042, 17.512], [3.032, 9.894, 12.988], [2.518, 3.161, 19.91], [7.156, 9.423, 15.497], [2.775, 4.183, 14.949], [3.57, 5.902, 12.358], [5.053, 8.072, 19.233], [8.3, 0.079, 13.732], [3.945, 10.404, 18.378], [5.071, 9.555, 16.501], [2.561, 1.931, 16.683], [1.881, 1.484, 13.302], [1.193, 8.347, 15.968], [2.086, 7.916, 13.604], [1.152, 5.501, 13.326], [9.665, 6.897, 16.884], [4.662, 4.011, 20.135], [3.705, 2.111, 15.034], [1.728, 6.242, 15.802], [5.332, 3.878, 16.009]]}, "run_times": ["melt and quench of 2 cells with the learned potential PET-MAD, 64 runs (167 atoms): 2,068 to 5,262 s each on 4 vCPUs (AMD EPYC, Intel Xeon).", "r²SCAN relaxation in VASP, 128 runs (167 atoms): 1,281 to 13,931 s each on 16 vCPUs (AMD EPYC, Intel Xeon).", "HSE06 single point in VASP, 4 runs (167 atoms): 1,666 to 3,541 s each on 16 vCPUs (AMD EPYC, Intel Xeon)."]}